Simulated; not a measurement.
{"formula": "Sr2Pd2Sb", "space_group": "C2/c", "property": "optical response and colour of a metal", "method": {"name": "r²SCAN+rVV10", "program": "dft", "known_error": "In our tests on 21 metals, its reflectance near 633 nm missed the measured one by 4 percentage points in the median, but by 19 to 28 in copper, TiN and AuAl₂, and in an earlier test by 38 in VN."}, "notes": ["The spectrum is that of independent particles, without local fields or spin–orbit coupling. The free electrons' damping isn't calculated, but taken as 0.1 eV. The transitions between bands are smeared by 0.1 eV, and their lifetimes, which would smooth peaks and dips, are left out.", "A reflectance is a flat surface's at normal incidence, and the colour is that of its mirror reflection in daylight. They and ε are means over polarisations. The film is free-standing and has that mean ε, and the sunlight is AM1.5G. The sphere is far smaller than the wavelength, and a value for a range is a mean over photon energy.", "The lowest plasmon is taken as the first energy at which ε₁ rises through zero with an ε₂ under 2, or under 5 if that zero is sharp. The strongest peak of energy loss can lie far higher. Over 8 eV ε₁ often grazes zero, so the plasmon can be many eV wide, and another zero could have counted. Its energy hasn't been tested against measurement."], "values": {"unscreened_plasma_energy_of_free_electrons_eV": 1.99, "least_unscreened_plasma_energy_over_polarisations_eV": 1.55, "polarisation_of_plasmon_and_onset": "in the direction in which the crystal conducts best", "lowest_plasmon_eV": 11.39, "interband_onset_eV": null, "reflectance_percent": {"450 nm": 43, "550 nm": 43, "633 nm": 45, "650 nm": 46}, "permittivity_at_633_nm": {"ε1": 1.4, "ε2": 13}, "interband_ε2": {"0.5 eV": 44, "0.75 eV": 20, "1 eV": 14, "1.25 eV": 22, "1.5 eV": 19, "2 eV": 13, "3 eV": 8.8, "5 eV": 5.8}, "colour_CIELAB": {"L*": 72, "a*": 0, "b*": 1, "C*": 1}, "sunlight_absorbed_by_an_opaque_piece_percent": 53, "daylight_through_a_10_nm_film_percent": 37, "width_of_hyperbolic_range_eV": 0.0, "absorption_of_a_small_sphere_in_water_um2_per_um3": {"400 to 700 nm": 21, "700 to 1350 nm": 6.3}, "mean_interband_ε2_from_800_to_2500_nm": 21}, "structure": {"cell": {"a": 10.147, "b": 5.891, "c": 8.494, "beta": 103.39}, "sites": [["Sr", "8f", 0.1492, 0.1449, 0.1508], ["Pd", "8f", 0.1306, 0.3748, 0.4931], ["Sb", "4e", 0, 0.6604, 0.25]], "relaxed_in": "r²SCAN+rVV10", "starting_structure": "a calculated one from the Alexandria database"}, "ground_state": {"method": "r²SCAN+rVV10", "program": "dft", "energy_above_hull_meV_per_atom": 57, "magnetic_order": "none"}, "notes_on_the_results": {"notes": ["The free electrons' plasma energy is 1.99 eV (2.4 at 19° from c, 1.9 at 32° from a and 1.5 along b). The plasmon is given for light polarised in the direction in which the crystal conducts best. That polarisation's ε₁ first rises through zero at 1.06 eV, but with an ε₂ of 19 that is too damped to count as a plasmon. The lowest zero that is sharp, or has little loss, is the plasmon at 11.39 eV.", "Up to 8 eV, the mean ε₂ of the transitions between bands has local peaks of 22 at 1.3 eV and 8.7 at 4.5 eV. For light polarised in the direction in which the crystal conducts best, the ε₂ of the transitions between bands is already over 1 at 0.3 eV, the lowest energy that is looked at, so no onset is given. A clear window, in which it stays under 1 just above the plasmon, is looked for only where the plasmon lies under 5 eV.", "At 633 nm, by axis, ε is −3.6 + 13i along c, 3.4 + 15i perpendicular to the bc plane and 4.4 + 11i along b. Depending on the polarisation, the reflectance runs from 39 to 50%, a contrast of 11 points.", "The absorption of a small sphere of it in water has no strong, clear peak between 0.5 and 5 eV, but rises to 80 μm² per μm³ by 5 eV. The sphere's plasmon needs ε₁ near −3.5 and a small ε₂.", "From 1.35 eV to 3.73 eV, ε₁ is negative for one polarisation and positive for another, and that is the widest of several such stretches. But to count as hyperbolic it has to be larger in size than ε₂ in both, and no such range is 0.05 eV wide. Within that stretch it comes nearest at 2.44 eV, where ε is −4.7 + 10i at 20° from c and 5.7 + 13i along b."]}, "run_times": {"this_property": ["r²SCAN+rVV10 single point with independent-particle optics (10 atoms, 240 k-points, 181 bands, k·p interpolation between the k-points): 66 s on 16 vCPUs (AMD EPYC)."]}}